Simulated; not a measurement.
{"formula": "LiInThBr6", "space_group": "P-31c", "property": "band gap", "method": {"name": "HSE06, without phonons or spin–orbit coupling, but for the values that name the coupling", "program": "dft", "known_error": "In our tests on 31 oxides and halides of Zn, Cd, Ga, In, Ge, Sn or Sb, HSE06's gap was nearly always narrower than the measured one, by 0.55 eV on average."}, "notes": ["The change that spin–orbit coupling makes to the gap is from HSE06 made self-consistent with it."], "structure": {"cell": {"a": 7.188, "c": 13.838}, "sites": [["Li", "2c", "1/3", "2/3", 0.25], ["In", "2b", 0, 0, 0], ["Th", "2d", "2/3", "1/3", 0.25], ["Br", "12i", 0.01, 0.3734, 0.1327]], "relaxed_in": "r²SCAN+rVV10", "starting_structure": "a calculated one from the Alexandria database"}, "values": {"band_gap_eV": 3.55, "gap_type": "indirect", "valence_top_at": "Γ", "conduction_bottom_at": "M", "least_direct_gap_eV": 3.78, "least_direct_gap_at": "Γ", "band_gap_with_spin_orbit_eV": 3.5, "least_direct_gap_with_spin_orbit_eV": 3.72}, "ground_state": {"method": "r²SCAN+rVV10", "program": "dft", "energy_above_hull_meV_per_atom": 41, "band_gap_eV": 2.94, "band_gap_with_spin_orbit_eV": 2.82, "magnetic_order": "none"}, "run_times": {"this_property": ["HSE06 single point with band energies (18 atoms, 32 k-points, bands at 1 k-point): 38 s on 32 vCPUs (Intel Xeon).", "HSE06 single point (18 atoms, 12 k-points): 21 s on 16 vCPUs (Intel Xeon).", "HSE06+SOC single point (18 atoms, 12 k-points): 2.1 min on 16 vCPUs (Intel Xeon).", "Together these used 59 vCPU-minutes."]}}